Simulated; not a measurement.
{"formula": "PdSO4", "space_group": "C2/c", "property": "electric field gradients and quadrupole couplings", "method": {"name": "r²SCAN", "program": "dft", "known_error": "In our tests on 74 crystals, 83 quadrupole couplings of various elements lay typically 10% from the measured ones, and within 25% four times in five, though small ones can be far off."}, "notes": ["The gradients are for atoms at rest. Vzz is the tensor's principal value of largest size. A coupling is the size of eQVzz/h, for the isotope's tabulated quadrupole moment Q (Stone, IAEA, INDC(NDS)-0833, 2021). A site's number counts its element's sites in the structure's order.", "The remaining notes are on the crystal's structure and ground state.", "In our tests on compounds of Rh, Ir, Pd, Pt or Au with oxygen or a halogen, the gap in r²SCAN was typically 30 to 50% narrower than HSE06's, which may itself be too wide."], "caution": "Some of these results are doubtful; see the notes after them.", "values": {"sites": {"Pd": {"Vzz_1e21_V_per_m2": null}, "S": {"Vzz_1e21_V_per_m2": 0.46, "asymmetry": 0.87, "isotope": "33S", "quadrupole_coupling_size_MHz": 0.771, "highest_NQR_line_MHz": 0.432}, "O1": {"Vzz_1e21_V_per_m2": 14.3, "asymmetry": 0.58, "Vzz_axis": "at 12° to its shortest bond (to S)", "isotope": "17O", "quadrupole_coupling_size_MHz": 8.82, "highest_NQR_line_MHz": 2.5}, "O2": {"Vzz_1e21_V_per_m2": 14.1, "asymmetry": 0.46, "Vzz_axis": "towards a neighbouring S", "isotope": "17O", "quadrupole_coupling_size_MHz": 8.72, "highest_NQR_line_MHz": 2.52}}}, "structure": {"cell": {"a": 7.476, "b": 6.01, "c": 7.693, "beta": 99.64}, "sites": [["Pd", "4c", 0.25, 0.25, 0], ["S", "4e", 0, 0.078, 0.25], ["O", "8f", 0.0135, 0.2176, 0.0933], ["O", "8f", 0.1681, 0.0578, 0.7856]], "relaxed_in": "r²SCAN", "starting_structure": "a calculated one from the Materials Project"}, "ground_state": {"method": "r²SCAN", "program": "dft", "energy_above_hull_meV_per_atom": 9, "magnetic_order": "none"}, "notes_on_the_results": {"notes": ["In 10²¹ V/m², Vzz comes out as −28.5 (asymmetry 0.10) at Pd. That isn't given as a value, since it's what is left of large parts that cancel, on which our codes have disagreed.", "By Löwdin's projections, O1's p orbital along the axis of Vzz holds 1.42 electrons, and the two across it 1.76 each on average; O2's p orbital along the axis of Vzz holds 1.43 electrons, and the two across it 1.76 each on average. These counts move charge from anions to cations, so they compare only between sites with like neighbours, and to about 0.03 electron. They can explain a change of tens of percent in a gradient, but no smaller one.", "Where the asymmetry is near 1, Vzz's sign and axis say little.", "The remaining notes are on the crystal's structure and ground state.", "The crystal lies 9 meV per atom above another structure of this formula, one from OQMD in space group P4_2/m."]}, "run_times": {"this_property": ["r²SCAN single point with electric field gradients (12 atoms, 240 k-points): 21 s on 4 vCPUs (AMD EPYC).", "r²SCAN single point (12 atoms, 240 k-points): 28 s on 4 vCPUs (AMD EPYC).", "Together these used 3.3 vCPU-minutes."]}}